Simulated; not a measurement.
{"property": "core-level binding energies and their shifts (XPS)", "surface": "bare Rh(111)", "species": "C4F6 (hexafluorobutadiene), adsorbed whole. 4 of its C are each bonded to 1 Rh of the surface.", "structure_from": "r²SCAN+rVV10 in our DFT code relaxed it, after a search with a learned potential. It's the lowest structure found in which the adsorbate stays whole, and its reactions, which may lead lower, weren't searched for. In that functional it lies at -3.32 eV from the clean slab and the free adsorbate.", "series": ["Core levels after adsorption of the fluorocarbons on bare Rh(111), changing the carbon frame", "Core levels after adsorption of C4F6 on the close-packed faces of bare metals, changing the metal"], "slab": "The slab was cut from the bulk crystal, with 4 atomic layers. The lowest 2 are held at the bulk's places. Here its cell has 64 Rh, 6 F and 4 C in all, on 0.99 nm², which makes 1.01 of the added species per nm².", "definition": "A binding energy is the energy that takes one electron out of that atom's core shell, with the other electrons relaxed and the nuclei held, as in the main line of an X-ray photoelectron spectrum (XPS). It counts from the Fermi level. For a shift from a gas, the clean face's work function is added. A shift is this line less the other, so that a positive one is a higher binding energy. Its initial-state part is the change in the depth of the shell's Kohn–Sham level without a hole, and its final-state part is the rest, which is negative where the hole is better screened. Satellites, multiplets and vibrations are left out.", "method": "Plane-wave PAW DFT in VASP 6.6.1, in r²SCAN, RPBE and PBEsol, all on that one structure, with a cutoff of 450 eV, real-space projectors, Gaussian smearing of 0.15 eV, a Γ-centred 3×3 mesh, and the Coulomb kernel cut off across the vacuum. The PAW files are Rh, F and C. Each energy is the difference of two self-consistent total energies, with and without the hole (ΔSCF). The hole is spherical and has no spin, and the rest of the core is frozen. The runs have no spin. The electron goes to the Fermi level. Our own classical correction, for a charge and its mirror image with the calculated dipole, takes out the repulsion of the hole's periodic images. Charges are Bader's, from critic2, and count the hole's own. They're only a rough guide to a shift, since a hole makes its atom's basin swell, and the border between two atoms of one element moves easily. So a species' gain of Bader electrons overstates what the hole draws from the slab, most of all where its atom is bonded to the surface. A bond here is a distance within about 0.4 Å of the sum of two covalent radii.", "scale": "The calculation gives only differences, so each functional is made to match one measured line of each element, which no shift depends on: C 1s at 290.84 eV in CH4 gas (as given by Wang and Chong, 2025); F 1s at 694.31 eV in HF gas (as given by Beach, 1985); Rh 3d5/2 at 307.2 eV from the Fermi level in rhodium (as given by the X-Ray Data Booklet).", "known_errors": "Our lab check was on faces of metals, clean and with atoms or small molecules. r²SCAN missed 19 measured shifts of the substrate's own top atoms by 0.07 eV on average, or 20% of their mean size (RPBE by 0.06 eV and PBEsol by 0.06 eV), and by 0.1 at most, and had the right sign in 15 of the 15 of 0.2 eV or more. It missed 34 binding energies by 0.20 eV on average, or 0.05% (RPBE by 0.26 eV and PBEsol by 0.27 eV), and by 0.7 at most. In a change of those from one species or surface to another it missed by 0.29 eV, or 23% of the changes' mean size. That met our own marks. It had no case like this one, with such a species on this sort of substrate, so these values' errors may be larger. On the molecules by which we chose the PAW files, r²SCAN's shifts differed on average from those of all-electron PySCF, whose whole core relaxes, by 0.05 eV for C (1%; 10 molecules; 0.03 eV in the final-state part alone) and 0.03 eV for F (3%; 8 molecules; 0.01 eV in the final-state part alone). No all-electron calculation has tested the frozen core of Rh. In tests on Al, Cu or Ru, a line moved by 0.02 eV on average and 0.07 at most with the holes twice as far apart, at the same coverage (6 holes, in PBEsol); by 0.01 eV on average and 0.02 at most with a finer k-mesh (6 holes, in PBEsol); by 0.04 eV on average and 0.14 at most with a cutoff of 600 eV and exact projectors (6 holes, in r²SCAN). At the top of a tall species the holes' distance moved one by 0.11 eV. No thicker slab of a metal was tested. No shift of a surface species from a free molecule was checked against measurements, and such a one also has the error of the face's vacuum level. The lines are for this coverage, and include the field of the species in the other cells. In three PBEsol tests outside metals, a quarter of the coverage moved a line by 0.14 to 0.37 eV, or 14 to 27% of the species' change to the vacuum level. A line also depends on its structure: bonds 0.02 Å shorter moved one molecule's Hf 4f by 0.22 eV.", "substrate": {"about": "Its own lines are of a hole in a supercell of 64 atoms of the bulk crystal, at the slab's calculated lattice. The scales' crystals have lattices of their own, so even a pure metal's line can differ a little from the one that sets its scale.", "binding_energy_eV": {"Rh 3d5/2": {"r²SCAN": 307.22, "RPBE": 307.22, "PBEsol": 307.22}}, "clean_face's_work_function_eV": {"r²SCAN": 5.14, "RPBE": 4.97, "PBEsol": 5.29}, "work_function_with_the_species_in_r²SCAN_eV": 6.06}, "lines": [{"line": "C 1s", "atom": "C1", "which_is": "C in C4F6, bonded to F and 2 C, and to Rh of the surface", "atoms_like_it_with_itself": 2, "bond_lengths_ang": {"F": [1.38], "C": [1.5, 1.51], "surface Rh": [2.07]}, "height_over_the_clean_face's_outermost_heavy_atom_ang": 2.0, "binding_energy_eV": {"r²SCAN": 285.28, "RPBE": 285.33, "PBEsol": 285.49}, "shifts": [{"from": "free C4F6's C bonded to 2 C and F", "eV": {"r²SCAN": -3.75, "RPBE": -3.55, "PBEsol": -3.32}, "initial-state_part_in_r²SCAN_eV": -0.26, "final-state_part_in_r²SCAN_eV": -3.49}], "in_r²SCAN": {"bader_charge_without_and_with_the_hole_e": [0.52, -0.38], "species'_gain_of_bader_electrons_with_the_hole": 0.98, "correction_for_the_hole's_images_already_included_eV": -0.01}}, {"line": "F 1s", "atom": "F2", "which_is": "F in C4F6, bonded to C", "atoms_like_it_with_itself": 2, "bond_lengths_ang": {"C": [1.38]}, "height_over_the_clean_face's_outermost_heavy_atom_ang": 3.0, "binding_energy_eV": {"r²SCAN": 684.62, "RPBE": 684.68, "PBEsol": 684.73}, "shifts": [{"from": "free C4F6's F bonded to C (the mean of 2 such atoms, at 693.71 eV in r²SCAN)", "eV": {"r²SCAN": -3.96, "RPBE": -3.87, "PBEsol": -3.68}, "initial-state_part_in_r²SCAN_eV": -0.98, "final-state_part_in_r²SCAN_eV": -2.98}], "in_r²SCAN": {"bader_charge_without_and_with_the_hole_e": [-0.64, 0.03], "species'_gain_of_bader_electrons_with_the_hole": 0.79, "correction_for_the_hole's_images_already_included_eV": -0.04}}, {"line": "F 1s", "atom": "F3", "which_is": "F in C4F6, bonded to C", "atoms_like_it_with_itself": 4, "bond_lengths_ang": {"C": [1.35]}, "height_over_the_clean_face's_outermost_heavy_atom_ang": 2.9, "binding_energy_eV": {"r²SCAN": 685.38, "RPBE": 685.41, "PBEsol": 685.44}, "shifts": [{"from": "free C4F6's F bonded to C (the mean of 4 such atoms, at 694.78 eV in r²SCAN)", "eV": {"r²SCAN": -4.27, "RPBE": -4.19, "PBEsol": -4.03}, "initial-state_part_in_r²SCAN_eV": -1.49, "final-state_part_in_r²SCAN_eV": -2.78}], "in_r²SCAN": {"bader_charge_without_and_with_the_hole_e": [-0.65, 0.03], "species'_gain_of_bader_electrons_with_the_hole": 0.73, "range_of_the_like_atoms'_initial-state_shifts_from_this_one_eV": [-0.01, 0.27], "correction_for_the_hole's_images_already_included_eV": -0.05}}, {"line": "C 1s", "atom": "C4", "which_is": "C in C4F6, bonded to 2 F and C, and to Rh of the surface", "atoms_like_it_with_itself": 2, "bond_lengths_ang": {"F": [1.35, 1.41], "C": [1.51], "surface Rh": [2.02]}, "height_over_the_clean_face's_outermost_heavy_atom_ang": 2.0, "binding_energy_eV": {"r²SCAN": 287.19, "RPBE": 287.16, "PBEsol": 287.3}, "shifts": [{"from": "free C4F6's C bonded to 2 F and C", "eV": {"r²SCAN": -3.77, "RPBE": -3.59, "PBEsol": -3.38}, "initial-state_part_in_r²SCAN_eV": -0.71, "final-state_part_in_r²SCAN_eV": -3.06}], "in_r²SCAN": {"bader_charge_without_and_with_the_hole_e": [1.05, 0.23], "species'_gain_of_bader_electrons_with_the_hole": 0.94, "correction_for_the_hole's_images_already_included_eV": -0.01}}, {"line": "Rh 3d5/2", "atom": "Rh5", "which_is": "surface Rh bonded to 9 Rh, and to C of the species", "atoms_like_it_with_itself": 4, "bond_lengths_ang": {"Rh": "2.67 to 2.75", "species C": [2.02]}, "height_over_the_clean_face's_outermost_heavy_atom_ang": 0.1, "binding_energy_eV": {"r²SCAN": 307.19, "RPBE": 307.15, "PBEsol": 307.12}, "shifts": [{"from": "the substrate's own line", "eV": {"r²SCAN": -0.03, "RPBE": -0.07, "PBEsol": -0.09}, "initial-state_part_in_r²SCAN_eV": -0.36, "final-state_part_in_r²SCAN_eV": 0.33}], "in_r²SCAN": {"bader_charge_without_and_with_the_hole_e": [0.06, -0.07], "correction_for_the_hole's_images_already_included_eV": 0.0}}], "agreement_of_the_functionals": {"shifts_whose_sign_they_agree_on": 4, "shifts_whose_sign_they_disagree_on": 0, "other_shifts_within_0.1_eV_of_zero_in_one_or_more": 1, "their_mean_span": "0.28 eV, or 9% of the shifts' mean size"}, "clean_face's_top_atoms'_binding_energies_in_r²SCAN_eV": ["Rh bonded to 9 Rh, 0.0 Å deep: 306.79", "Rh bonded to 12 Rh, 2.2 Å deep: 307.41"], "structure": {"about": "In Å, with z along the outward normal. The atoms with lines are numbered, and the rest of the species and the slab's nearest atoms follow.", "cell_ang": [[10.714, 0.0, 0.0], [-5.357, 9.279, 0.0], [0.0, 0.0, 20.0]], "atoms": ["C1 0.00 0.00 0.00", "F2 2.20 -0.27 0.96", "F3 0.40 -2.76 0.94", "C4 1.21 -2.22 0.00", "Rh5 0.66 1.99 -1.88", "F 2.49 -2.73 0.31", "C 1.32 -0.71 0.00", "F -0.89 -0.45 0.96", "C 0.11 1.51 0.00", "F -1.17 2.02 0.31", "F 0.91 2.05 0.94", "Rh 0.69 -2.69 -1.90", "Rh 2.02 -0.34 -1.91", "Rh -0.68 -0.35 -1.92", "Rh 3.38 -2.68 -1.99", "Rh -2.03 1.99 -2.00", "Rh -0.66 4.30 -2.02", "Rh 2.01 4.29 -2.00", "Rh 3.35 1.97 -2.00", "Rh -0.65 2.74 -4.16", "Rh 2.01 2.74 -4.15", "Rh 0.68 0.42 -4.15", "Rh -3.36 4.28 -2.02"]}, "run_times": ["the ground state of a slab in VASP, in PBEsol and then RPBE and then r²SCAN (74 atoms): 2,254 s on 16 vCPUs (AMD EPYC).", "a core hole of a slab in VASP, in PBEsol and then RPBE and then r²SCAN, 5 runs (74 atoms): 1,586 to 3,181 s each on 16 vCPUs (AMD EPYC, Intel Xeon)."]}